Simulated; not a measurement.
{"formula": "LaMg2SnN", "space_group": "P4/mmm", "property": "optical response and colour of a metal", "method": {"name": "r²SCAN", "program": "dft", "known_error": "In our tests on 21 metals, its reflectance near 633 nm missed the measured one by 4 percentage points in the median, but by 19 to 28 in copper, TiN and AuAl₂, and in an earlier test by 38 in VN."}, "notes": ["The spectrum is that of independent particles, without local fields or spin–orbit coupling. The free electrons' damping isn't calculated, but taken as 0.1 eV. The transitions between bands are smeared by 0.1 eV, and their lifetimes, which would smooth peaks and dips, are left out.", "A reflectance is a flat surface's at normal incidence, and the colour is that of its mirror reflection in daylight. They and ε are means over polarisations. The film is free-standing and has that mean ε, and the sunlight is AM1.5G. The sphere is far smaller than the wavelength, and a value for a range is a mean over photon energy.", "r²SCAN misplaces the f levels of La, so the transitions from or to them are unreliable.", "The lowest plasmon is taken as the first energy at which ε₁ rises through zero with an ε₂ under 2, or under 5 if that zero is sharp. The strongest peak of energy loss can lie far higher. Over 8 eV ε₁ often grazes zero, so the plasmon can be many eV wide, and another zero could have counted. Its energy hasn't been tested against measurement."], "values": {"unscreened_plasma_energy_of_free_electrons_eV": 1.82, "least_unscreened_plasma_energy_over_polarisations_eV": 0.97, "polarisation_of_plasmon_and_onset": "across c", "lowest_plasmon_eV": 11.68, "interband_onset_eV": null, "reflectance_percent": {"450 nm": 44, "550 nm": 46, "633 nm": 43, "650 nm": 43}, "permittivity_at_633_nm": {"ε1": 11, "ε2": 14}, "interband_ε2": {"0.5 eV": 16, "0.75 eV": 11, "1 eV": 11, "1.25 eV": 12, "1.5 eV": 13, "2 eV": 14, "3 eV": 15, "5 eV": 8.3}, "colour_CIELAB": {"L*": 73, "a*": -2, "b*": 1, "C*": 2}, "sunlight_absorbed_by_an_opaque_piece_percent": 56, "daylight_through_a_10_nm_film_percent": 27, "width_of_hyperbolic_range_eV": 0.0, "absorption_of_a_small_sphere_in_water_um2_per_um3": {"400 to 700 nm": 13, "700 to 1350 nm": 4.4}, "mean_interband_ε2_from_800_to_2500_nm": 12}, "structure": {"cell": {"a": 4.56, "c": 4.985}, "sites": [["La", "1a", 0, 0, 0], ["Mg", "2e", 0, 0.5, 0.5], ["Sn", "1c", 0.5, 0.5, 0], ["N", "1b", 0, 0, 0.5]], "relaxed_in": "r²SCAN", "starting_structure": "a calculated one from the Alexandria database"}, "ground_state": {"method": "r²SCAN", "program": "dft", "energy_above_hull_meV_per_atom": 96, "magnetic_order": "none"}, "notes_on_the_results": {"notes": ["The free electrons' plasma energy is 1.82 eV (2.1 across c and 1.0 along c). The plasmon is given for light polarised across c, where the crystal conducts best. That polarisation's ε₁ first rises through zero at 0.52 eV, but with an ε₂ of 26 that is too damped to count as a plasmon. The lowest zero that is sharp, or has little loss, is the plasmon at 11.68 eV.", "Up to 8 eV, the mean ε₂ of the transitions between bands has local peaks of 17 at 3.2 eV and 8.7 at 4.9 eV. For light polarised across c, the ε₂ of the transitions between bands is already over 1 at 0.3 eV, the lowest energy that is looked at, so no onset is given. A clear window, in which it stays under 1 just above the plasmon, is looked for only where the plasmon lies under 5 eV.", "At 633 nm, depending on the polarisation, it reflects 42% across c and 45% along c, a contrast of 3 points.", "Between 0.5 and 5 eV, a small sphere of it in water absorbs with its most prominent peak at 4.44 eV, where its cross-section for each volume is 71 μm² per μm³ and ε is −2.6 + 3.9i for the polarisation that absorbs most. The sphere's plasmon needs ε₁ near −3.5 and a small ε₂.", "From 3.27 eV to 4.73 eV, ε₁ is negative for one polarisation and positive for another, and that is the widest of several such stretches. But to count as hyperbolic it has to be larger in size than ε₂ in both, and no such range is 0.05 eV wide. Within that stretch it comes nearest at 4.61 eV, where ε is 2.1 + 7.1i across c and −1.2 + 3.7i along c."]}, "run_times": {"this_property": ["r²SCAN single point with independent-particle optics (5 atoms, 588 k-points, 294-point k-mesh for the optics, 69 bands, k·p interpolation between the k-points): 42 s on 4 vCPUs (AMD EPYC)."]}}